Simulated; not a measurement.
{"formula": "Cu3Ag2Au3", "space_group": "Immm", "property": "optical response and colour of a metal", "method": {"name": "r²SCAN", "program": "dft", "known_error": "In our tests on 21 metals, its reflectance near 633 nm missed the measured one by 4 percentage points in the median, but by 19 to 28 in copper, TiN and AuAl₂, and in an earlier test by 38 in VN."}, "notes": ["The spectrum is that of independent particles, without local fields or spin–orbit coupling. The free electrons' damping isn't calculated, but taken as 0.1 eV. The transitions between bands are smeared by 0.1 eV, and their lifetimes, which would smooth peaks and dips, are left out.", "A reflectance is a flat surface's at normal incidence, and the colour is that of its mirror reflection in daylight. They and ε are means over polarisations. The film is free-standing and has that mean ε, and the sunlight is AM1.5G. The sphere is far smaller than the wavelength, and a value for a range is a mean over photon energy.", "r²SCAN puts the filled d bands of Cu, Ag and Au too high, so any transitions from them begin too low, in a true metal by some tenths of an eV.", "The lowest plasmon is taken as the first energy at which ε₁ rises through zero with an ε₂ under 2, or under 5 if that zero is sharp."], "values": {"unscreened_plasma_energy_of_free_electrons_eV": 7.95, "least_unscreened_plasma_energy_over_polarisations_eV": 7.62, "polarisation_of_plasmon_and_onset": "none, as they are those of the mean ε", "lowest_plasmon_eV": null, "interband_onset_eV": null, "reflectance_percent": {"450 nm": 54, "550 nm": 68, "633 nm": 78, "650 nm": 80}, "permittivity_at_633_nm": {"ε1": -11, "ε2": 6.2}, "interband_ε2": {"0.5 eV": 55, "0.75 eV": 42, "1 eV": 14, "1.25 eV": 6.2, "1.5 eV": 3.4, "2 eV": 5.7, "3 eV": 6.1, "5 eV": 4.6}, "plasmonic_quality_−ε1/ε2_at_633_nm": 1.9, "colour_CIELAB": {"L*": 86, "a*": 2, "b*": 12, "C*": 12}, "sunlight_absorbed_by_an_opaque_piece_percent": 20, "daylight_through_a_10_nm_film_percent": 44, "width_of_hyperbolic_range_eV": 0.0, "absorption_of_a_small_sphere_in_water_um2_per_um3": {"400 to 700 nm": 31, "700 to 1350 nm": 1.2}, "mean_interband_ε2_from_800_to_2500_nm": 21}, "structure": {"cell": {"a": 3.585, "b": 4.104, "c": 16.575}, "sites": [["Cu", "2a", 0, 0, 0], ["Cu", "4j", 0.5, 0, 0.3799], ["Ag", "4i", 0, 0, 0.2562], ["Au", "2c", 0.5, 0.5, 0], ["Au", "4j", 0.5, 0, 0.1205]], "relaxed_in": "r²SCAN", "starting_structure": "a calculated one from the Alexandria database"}, "ground_state": {"method": "r²SCAN", "program": "dft", "energy_above_hull_meV_per_atom": 43, "magnetic_order": "none"}, "notes_on_the_results": {"notes": ["The free electrons' plasma energy is 7.95 eV (8.0 along a, 8.3 along b and 7.6 along c). The mean ε₁ first rises through zero at 6.37 eV, but with an ε₂ of 3.6 that is too damped to count as a plasmon. With such a loss a zero counts only if its width is under a fifth of its energy, and this one's width is more than that energy. The mean ε has no plasmon up to 22 eV.", "Up to 8 eV, the mean ε₂ of the transitions between bands has a local peak of 6.5 at 2.2 eV. It is already over 1 at 0.3 eV, the lowest energy that is looked at, so no onset is given.", "At 633 nm, depending on the polarisation, it reflects 75% along a, 78% along b and 80% along c, a contrast of 4 points by the unrounded values.", "The absorption of a small sphere of it in water has no strong, clear peak between 0.5 and 5 eV, but rises to 88 μm² per μm³ by 5 eV. The sphere's plasmon needs ε₁ near −3.5 and a small ε₂.", "From 5.75 eV to 6.77 eV, ε₁ is negative for one polarisation and positive for another. But to count as hyperbolic it has to be larger in size than ε₂ in both, and no such range is 0.05 eV wide. Within that stretch it comes nearest at 6.00 eV, where ε is 0.31 + 3.8i along a, −0.22 + 3.9i along b and −0.30 + 3.8i along c."]}, "run_times": {"this_property": ["r²SCAN single point with independent-particle optics (8 atoms, 512 k-points, 116 bands, k·p interpolation between the k-points): 65 s on 4 vCPUs (AMD EPYC)."]}}